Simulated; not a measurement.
{"material": "amorphous SiO₂/largely crystalline HfO₂ with an oxide layer of 50% Nd and 50% Sc", "family": "dipole layers between amorphous silica and largely crystalline hafnia", "design": {"dopant": "Sc", "codopant": "Nd", "share": 50}, "added_cations_1e14_per_cm2": {"Nd": 3.63, "Sc": 3.63}, "method": "Learned potentials made this structure. NEP89 quenched the two films, and PET-MAD relaxed them, and then, with every mass set to 25 u, melted the middle of the stack at 5000 K, held it at 3200 K for 4.5 ps, cooled it to 1400 K in 9 ps and then to 100 K, and relaxed it. r²SCAN in our DFT code at 500 eV (PAW, Γ point, dipole correction) then relaxed it for up to 12 steps, towards 0.12 eV/Å. Atoms tagged 0 stayed where the potentials put them, and those tagged 2 moved as one body. The undoped stacks' and crystalline oxides' values were calculated beforehand in our DFT code, with the same PAW files. A threshold shift is the vacuum step of a blank, which is the same stack with a layer of HfO₂, less this stack's. The learned potential is poor for open 4f shells, so it melted La in place of Nd, and only the DFT relaxation tells the two apart. There Nd is trivalent, with its 4f electrons held in the core, so their levels are left out of the gap.", "check_against_measurements": "This method missed its check: for six elements, differences between mean shifts were 0.32 V off, where 0.25 was allowed and predicting no change gives 0.44. That supports a large change's direction, and not its size. The other quantities are unchecked. No measured shift was compared for Nd. Measured with Sc alone, in other stacks: −0.05 V for a whole film of its oxide, with fixed charge taken out (Adachi et al., ECS Transactions 11(4), 157, 2007).", "limits": "There is no silicon channel, gate metal or fixed charge, and the layer was put at the interface by hand. The potentials have no explicit long-range electrostatics. PET-MAD's energies favour large dipoles more than r²SCAN's do, so it probably exaggerates differences between layers. The slab's free faces can set its gap. The melt's height is fixed by an assumed volume for each oxide, which the added thickness mostly repeats.", "note": "This is one small glass. Its step scatters from glass to glass by 0.6 to 1.2 V, depending on the layer, so only the mean of many is a prediction. A state's shares are as our DFT code divides it among the atoms, and another division would give other shares.", "caution": "Some of these results are doubtful; see the notes after them.", "zero_of_the_shifts": "The blank only adds HfO₂ to HfO₂, which should shift nothing, yet its vacuum step lies 0.26 ± 0.05 V from that of the stack with no layer, for an unknown cause. So the zero of these shifts is unsure by about that much, and those from the blank were mostly more negative than the measured ones.", "threshold_shift_of_all_cells_V": {"mean": -0.433, "standard_error": 0.063, "cells": 128, "mean_from_the_stack_with_no_layer": -0.168}, "r2SCAN": {"vacuum_step_hafnia_less_silica_eV": -1.267, "slab_gap_eV": 4.296, "highest_filled_state_shares": {"O": 0.94, "Si": 0.0, "Hf": 0.04, "Nd": 0.01, "Sc": 0.01}, "lowest_empty_state_shares": {"O": 0.4, "Si": 0.0, "Hf": 0.6, "Nd": 0.0, "Sc": 0.0}, "threshold_shift_V": -0.028, "largest_force_left_eV_per_angstrom": 0.118, "dopants": {"Nd": {"effective_coordination_number": 5.3, "oxygen_bond_angstrom": 2.392, "share_of_its_oxygens_on_Si": 0.25, "share_of_its_oxygens_on_Hf": 0.67}, "Sc": {"effective_coordination_number": 4.24, "oxygen_bond_angstrom": 2.017, "share_of_its_oxygens_on_Si": 0.47, "share_of_its_oxygens_on_Hf": 0.47}}, "Si_O_Si_bridges": 43, "oxygens_on_one_Si": 10, "O_O_bonds": 0}, "structure_from_the_learned_potentials": {"cell_angstrom": [10.5, 10.5, 29.0], "elements": "O O Si O O O O Si O O O Si O O O Si O Si Si O O O O O O O Si O Si Si O O O Si O O Si O Si O Si O O O O Si O O Si O Si O O O O Si O O Si O O Si Si O O Si Si O Si Si O O O O Hf O O O O O O O O O Hf Hf O Hf Hf O O Hf O Hf O O O Hf O Hf Hf O O O O O O Hf Hf O O O Hf Hf O O Hf O Hf O O Hf O O O Hf O O O O Hf Hf O Hf O O O Hf O O O O Hf Hf Nd O O Nd Sc O O O O Nd Sc O Sc Sc O Nd O O O O", "tags": "10001001100001100100101100100110101011111001100111110011100001001111001122121112221222121112211211212121222122111212121122221221111222112111212111111111111111111111", "positions_angstrom": [[6.409, 9.067, 9.94], [10.329, 9.98, 5.489], [3.38, 1.358, 6.192], [6.757, 5.049, 8.386], [0.538, 9.269, 10.054], [6.169, 8.656, 5.688], [4.841, 9.188, 7.871], [5.168, 0.679, 13.502], [3.71, 7.229, 12.319], [3.032, 5.545, 5.264], [8.821, 7.913, 5.565], [7.364, 7.682, 6.232], [7.902, 3.769, 6.417], [8.448, 7.558, 10.3], [3.199, 2.243, 10.515], [0.332, 0.782, 6.307], [10.494, 8.426, 7.597], [4.158, 2.079, 9.207], [10.331, 9.633, 8.686], [9.469, 2.91, 8.413], [9.07, 5.071, 9.758], [4.723, 3.605, 9.013], [4.978, 5.928, 10.27], [5.166, 0.835, 9.544], [10.488, 4.592, 6.709], [1.016, 7.548, 5.298], [10.079, 3.818, 9.595], [3.54, 8.05, 5.926], [9.413, 3.357, 6.852], [4.471, 5.86, 11.828], [10.008, 3.582, 13.437], [0.295, 0.471, 7.91], [10.306, 2.992, 10.918], [10.304, 8.426, 5.967], [5.105, 0.634, 15.161], [1.853, 0.997, 5.871], [3.58, 8.915, 12.025], [5.819, 5.708, 12.748], [3.293, 2.85, 12.025], [3.675, 4.453, 12.009], [0.256, 2.562, 12.417], [9.912, 2.078, 5.985], [6.963, 6.157, 5.928], [6.63, 4.029, 10.87], [0.978, 4.533, 9.185], [3.625, 4.202, 6.03], [1.872, 6.428, 7.429], [2.121, 9.309, 12.528], [7.754, 8.565, 9.227], [4.608, 9.72, 12.98], [5.786, 4.656, 9.61], [9.442, 9.118, 13.082], [3.558, 1.579, 7.799], [3.666, 2.724, 5.34], [2.671, 1.328, 15.925], [5.026, 9.71, 9.41], [6.647, 0.8, 12.97], [4.324, 0.111, 5.725], [2.386, 6.914, 5.945], [5.187, 4.408, 6.397], [7.48, 7.823, 7.831], [9.096, 6.218, 10.861], [4.714, 9.126, 6.27], [2.556, 3.998, 7.253], [3.887, 9.169, 10.444], [7.024, 4.627, 12.339], [4.15, 0.998, 16.436], [1.834, 2.816, 12.688], [6.7, 4.818, 6.774], [1.29, 4.928, 7.665], [8.32, 5.63, 12.178], [8.722, 9.822, 8.989], [6.321, 5.819, 23.672], [1.071, 8.573, 21.912], [9.159, 6.419, 16.784], [1.062, 5.845, 21.72], [9.788, 9.925, 20.164], [9.981, 8.23, 16.484], [7.227, 3.686, 13.57], [4.575, 8.575, 21.9], [4.573, 0.6, 21.715], [6.321, 0.569, 23.668], [8.232, 9.986, 18.077], [2.818, 5.82, 23.666], [9.823, 9.693, 22.209], [8.069, 1.856, 23.304], [10.066, 3.197, 16.293], [8.07, 7.105, 23.302], [1.246, 1.159, 19.632], [8.126, 2.197, 18.07], [0.76, 7.5, 13.842], [4.571, 1.858, 23.298], [4.569, 3.324, 21.909], [4.523, 0.88, 19.612], [6.238, 1.958, 19.666], [9.82, 8.258, 23.736], [5.141, 4.933, 17.772], [8.039, 0.827, 19.61], [6.318, 8.26, 23.724], [4.676, 5.88, 19.449], [4.57, 7.11, 23.293], [1.026, 10.325, 17.993], [6.318, 3.01, 23.733], [6.833, 3.342, 16.107], [1.066, 3.321, 21.909], [9.818, 5.816, 23.672], [8.077, 8.57, 21.911], [9.975, 9.026, 18.414], [9.816, 4.44, 22.202], [9.817, 3.008, 23.729], [6.323, 4.558, 20.04], [9.821, 4.759, 20.071], [7.904, 5.889, 19.703], [2.817, 4.441, 22.202], [9.836, 1.94, 19.844], [2.824, 8.26, 23.723], [2.663, 8.887, 18.045], [9.824, 0.568, 23.681], [9.766, 3.369, 18.304], [1.209, 7.796, 18.972], [2.818, 3.009, 23.729], [2.824, 9.692, 22.198], [8.076, 0.594, 21.724], [4.572, 5.845, 21.716], [6.354, 7.109, 19.619], [1.069, 1.856, 23.301], [2.825, 0.568, 23.666], [4.266, 1.944, 12.947], [8.897, 5.684, 14.966], [6.266, 9.97, 20.008], [6.363, 3.302, 18.064], [6.321, 4.441, 22.203], [8.067, 3.317, 21.909], [1.068, 7.107, 23.3], [1.196, 2.754, 18.333], [2.78, 5.138, 19.877], [8.068, 5.844, 21.72], [0.991, 5.91, 19.524], [4.721, 2.11, 17.506], [2.882, 9.945, 19.938], [1.066, 0.598, 21.72], [4.046, 7.517, 18.443], [6.327, 9.693, 22.198], [10.317, 5.684, 13.625], [6.071, 5.384, 15.379], [8.981, 0.869, 14.871], [7.262, 7.066, 16.651], [1.923, 3.569, 16.281], [2.506, 6.934, 14.782], [0.028, 6.471, 11.564], [2.359, 8.489, 16.081], [0.377, 5.333, 17.697], [8.149, 4.826, 17.986], [6.274, 8.688, 17.938], [8.54, 0.327, 13.049], [3.923, 5.72, 15.21], [8.541, 2.811, 15.074], [0.392, 8.542, 11.879], [9.148, 7.214, 18.865], [0.47, 9.772, 14.935], [4.258, 10.249, 17.594], [3.012, 2.031, 19.969], [1.328, 5.238, 14.789], [10.384, 1.035, 12.578]]}, "structure_after_r2SCAN": {"cell_angstrom": [10.5, 10.5, 29.0], "elements": "O O Si O O O O Si O O O Si O O O Si O Si Si O O O O O O O Si O Si Si O O O Si O O Si O Si O Si O O O O Si O O Si O Si O O O O Si O O Si O O Si Si O O Si Si O Si Si O O O O Hf O O O O O O O O O Hf Hf O Hf Hf O O Hf O Hf O O O Hf O Hf Hf O O O O O O Hf Hf O O O Hf Hf O O Hf O Hf O O Hf O O O Hf O O O O Hf Hf O Hf O O O Hf O O O O Hf Hf Nd O O Nd Sc O O O O Nd Sc O Sc Sc O Nd O O O O", "tags": "10001001100001100100101100100110101011111001100111110011100001001111001122121112221222121112211211212121222122111212121122221221111222112111212111111111111111111111", "positions_angstrom": [[6.399, 9.085, 9.934], [10.329, 9.98, 5.489], [3.38, 1.358, 6.192], [6.757, 5.049, 8.386], [0.549, 9.257, 10.038], [6.169, 8.656, 5.688], [4.841, 9.188, 7.871], [5.166, 0.749, 13.427], [3.695, 7.276, 12.269], [3.032, 5.545, 5.264], [8.821, 7.913, 5.565], [7.364, 7.682, 6.232], [7.902, 3.769, 6.417], [8.433, 7.568, 10.287], [3.153, 2.264, 10.483], [0.332, 0.782, 6.307], [10.494, 8.426, 7.597], [4.144, 2.087, 9.206], [10.331, 9.633, 8.686], [9.469, 2.91, 8.413], [9.057, 5.079, 9.718], [4.723, 3.605, 9.013], [4.973, 5.956, 10.24], [5.163, 0.852, 9.547], [10.488, 4.592, 6.709], [1.016, 7.548, 5.298], [10.072, 3.827, 9.588], [3.54, 8.05, 5.926], [9.413, 3.357, 6.852], [4.443, 5.898, 11.792], [9.942, 3.57, 13.416], [0.295, 0.471, 7.91], [10.27, 3.005, 10.914], [10.304, 8.426, 5.967], [5.079, 0.722, 15.08], [1.853, 0.997, 5.871], [3.56, 8.963, 12.006], [5.782, 5.746, 12.731], [3.252, 2.897, 11.982], [3.629, 4.501, 11.95], [0.224, 2.568, 12.408], [9.912, 2.078, 5.985], [6.963, 6.157, 5.928], [6.596, 4.038, 10.868], [0.976, 4.536, 9.184], [3.625, 4.202, 6.03], [1.872, 6.428, 7.429], [2.106, 9.333, 12.546], [7.743, 8.58, 9.222], [4.613, 9.781, 12.919], [5.772, 4.668, 9.602], [9.423, 9.104, 13.005], [3.558, 1.579, 7.799], [3.666, 2.724, 5.34], [2.617, 1.386, 15.812], [5.015, 9.728, 9.406], [6.648, 0.885, 12.899], [4.324, 0.111, 5.725], [2.386, 6.914, 5.945], [5.187, 4.408, 6.397], [7.48, 7.823, 7.831], [9.075, 6.217, 10.827], [4.714, 9.126, 6.27], [2.556, 3.998, 7.253], [3.852, 9.204, 10.419], [6.98, 4.657, 12.325], [4.096, 1.065, 16.333], [1.801, 2.864, 12.666], [6.7, 4.818, 6.774], [1.29, 4.928, 7.665], [8.283, 5.64, 12.138], [8.722, 9.828, 8.981], [6.232, 5.905, 23.56], [0.982, 8.659, 21.8], [9.042, 6.503, 16.688], [0.974, 5.931, 21.608], [9.703, 9.993, 20.044], [9.872, 8.301, 16.367], [7.164, 3.731, 13.566], [4.486, 8.661, 21.788], [4.485, 0.686, 21.603], [6.233, 0.655, 23.556], [8.116, 10.046, 17.971], [2.73, 5.906, 23.554], [9.735, 9.779, 22.097], [7.98, 1.942, 23.193], [9.994, 3.209, 16.221], [7.981, 7.19, 23.19], [1.159, 1.222, 19.524], [8.032, 2.278, 17.992], [0.716, 7.489, 13.784], [4.482, 1.943, 23.186], [4.481, 3.409, 21.797], [4.439, 0.953, 19.511], [6.143, 2.034, 19.581], [9.732, 8.343, 23.625], [5.07, 5.02, 17.656], [7.943, 0.891, 19.497], [6.23, 8.346, 23.612], [4.595, 5.968, 19.323], [4.482, 7.196, 23.181], [0.938, 10.396, 17.87], [6.23, 3.096, 23.621], [6.756, 3.389, 16.047], [0.978, 3.406, 21.797], [9.729, 5.902, 23.56], [7.988, 8.656, 21.8], [9.876, 9.108, 18.284], [9.727, 4.525, 22.09], [9.729, 3.094, 23.618], [6.24, 4.644, 19.93], [9.729, 4.837, 19.966], [7.822, 5.966, 19.596], [2.729, 4.527, 22.09], [9.751, 2.006, 19.741], [2.735, 8.345, 23.611], [2.579, 8.963, 17.937], [9.735, 0.653, 23.569], [9.682, 3.443, 18.219], [1.128, 7.87, 18.844], [2.73, 3.095, 23.617], [2.735, 9.778, 22.086], [7.988, 0.68, 21.612], [4.483, 5.93, 21.604], [6.277, 7.189, 19.502], [0.98, 1.942, 23.189], [2.736, 0.654, 23.554], [4.255, 2.012, 12.888], [8.802, 5.727, 14.892], [6.169, 10.042, 19.9], [6.266, 3.375, 17.982], [6.232, 4.527, 22.091], [7.978, 3.402, 21.797], [0.979, 7.192, 23.189], [1.121, 2.848, 18.268], [2.696, 5.244, 19.746], [7.979, 5.93, 21.608], [0.9, 5.993, 19.407], [4.618, 2.192, 17.409], [2.791, 10.021, 19.819], [0.978, 0.684, 21.608], [3.982, 7.614, 18.331], [6.239, 9.778, 22.086], [10.249, 5.678, 13.588], [6.034, 5.411, 15.324], [8.956, 0.842, 14.821], [7.136, 7.135, 16.549], [1.802, 3.555, 16.208], [2.441, 6.907, 14.752], [0.008, 6.448, 11.525], [2.272, 8.524, 15.99], [0.286, 5.396, 17.593], [8.069, 4.908, 17.878], [6.167, 8.753, 17.87], [8.527, 0.315, 12.997], [3.866, 5.699, 15.111], [8.458, 2.785, 15.032], [0.401, 8.506, 11.853], [9.069, 7.293, 18.76], [0.419, 9.729, 14.836], [4.213, 10.302, 17.466], [2.927, 2.095, 19.875], [1.237, 5.243, 14.767], [10.38, 1.034, 12.569]]}, "notes_on_the_results": {"known_limit": "Where our DFT code holds a lanthanide's 4f shell in the core, it uses pslibrary's PAW files with an added f projector. That projector was set by agreement with VASP, so a repeat in VASP isn't wholly independent. "}, "run_times": ["melt and quench of 2 cells with the learned potential PET-MAD, 64 runs (164 atoms): 2,202 to 6,378 s each on 4 vCPUs (AMD EPYC, Intel Xeon).", "r²SCAN relaxation in our DFT code, 128 runs (164 atoms): 132 to 704 s each on 16 vCPUs (AMD EPYC, Intel Xeon).", "HSE06 single point in our DFT code, 4 runs (164 atoms): 435 to 778 s each on 16 vCPUs (AMD EPYC)."]}